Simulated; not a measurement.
{"defect": "a dangling bond on Si, backed by three O", "passivant": "SH", "place": "3.6 Å into the amorphous SiO₂ from interface 2, strained Si₀.₇₅Ge₀.₂₅(001) under SiO₂", "stack": "SiO₂ on strained Si₀.₇₅Ge₀.₂₅(001)", "series": ["one dangling bond's passivants (at H113, a dangling bond on Si, backed by three O) in a stack of SiO₂ on strained Si₀.₇₅Ge₀.₂₅(001), by the passivant", "SH on the dangling bonds in a stack of SiO₂ on strained Si₀.₇₅Ge₀.₂₅(001)", "SH, at the dangling bond that H113 leaves in a stack of SiO₂ on Si(001) (model 3), and in stacks of the same bonding, by the channel's share of Ge"], "model": "The clean cell has 208 atoms and is 10.9 × 10.9 Å in the plane. It repeats 18 Å of Si₀.₇₅Ge₀.₂₅ and 12 Å of amorphous SiO₂, with no vacuum. In the plane the Si₀.₇₅Ge₀.₂₅ has r²SCAN's lattice constant of Si (a = 5.444 Å). The alloy is ordered, but its atoms that bond to the film's anions are all Si, and so are those that bear H. Its band edges are those of a 16-atom cell of another order, which in r²SCAN lay within 0.06 eV (about 10% of the gap) of the mean of six random 64-atom ones. The film is one small, fully bonded network of about 2.2 g/cm³, which stands in for the glass. The channel's atoms with one, two and three bonds to O number 2, 5 and 2 at interface 1, and 2, 5 and 0 at interface 2. The cell has the bonds of a model of SiO₂ on Si(001). That is one of 48 networks that were annealed by switching bonds under a model of springs, with six H atoms on chosen sorts of site. The learned potential PET-MAD relaxed the lowest, and r²SCAN chose among eight for a low energy, a clean gap, a small field in the channel and a usual density. The cell was aged until 47 anneals and pushes with PET-MAD proposed nothing that r²SCAN put 0.01 eV lower. r²SCAN then relaxed its atoms and its period. A real interface has many local structures, and this is only one. The disorder of so small a cell leaves a built-in field of about 0.5 V/nm in the film, in HSE06, which shifts its levels with depth. The alloy's order has two planes of pure Si and two of half Ge in turn, which a trend with depth will follow. The three planes beside interface 2 have no Ge.", "method": "Plane-wave PAW DFT in our DFT code, with waves that fade out about a cutoff of 510 eV and end at 561, the one k-point (¼, ¼, ¼) and 0.01 eV of Gaussian smearing. The meta-GGA r²SCAN and the screened hybrid HSE06 each relaxed all the atoms, at a fixed lattice. The learned potential PET-MAD, which knows no charge, relaxed 12 starts of the bare defect and 48 with the passivant, and proposed their forms. Rough neutral single points, and then the relaxed states' orbitals, suggested which charges could be stable with the Fermi level between about -1.6 and 2.5 eV on HSE06's scale below. No charge past ±4 was tried, nor past ±2 in a cell that differs from the clean one only by an O atom or an added H. r²SCAN relaxed the likeliest forms, and any that were built by rule, with the charge +1, 0 or −1 when bare and 0 with the passivant. In each charge that the passivated one held, it also relaxed any new form among the lowest two that another learned potential found from those forms and 32 or more distortions. For the passivated defect that search had two rounds, whose starts and forms are counted together, repeats included. The second had more and other distortions, and handed up to twice as many forms to r²SCAN. HSE06 relaxed the lowest of them, and further starts. Each charge's lowest state was then solved again with a free spin and a search for lower electronic states. A charge counts only if it stays at the defect, and its periodic images are removed by this study's own solution of Komsa and Pasquarello's model for layered dielectrics. The single points are only of the charges that HSE06 holds. So small a cell can't show a shallow level. A layer's band edges are calculated apart, in the same functional on a k-mesh, and lined up by the potential at its inner atoms. They are the bulk material's, and lack a thin layer's confinement, though a monolayer's are those of the lone sheet. A crystal's have r²SCAN's shift from spin–orbit coupling, which nothing else has, and a glass's lie in the tails of its bands. No energy has vibrations or temperature.", "known_errors": "Against 10 measured activation energies of H₂'s reaction with dangling bonds and of the H's loss, with zero-point terms, HSE06 was 0.35 eV off on average (16% of their size). That missed our marks, but beat predicting no change between like cases. The others' mean misses were: HISS 0.36 eV (17%), r²SCAN 0.39 eV (18%). At the Si and Ge of a channel, its barriers counted from H₂ in the gas were on average 0.33 eV too low (21%), and its energies to free an H atom 0.48 eV too high (18%). Some of the measured barriers count from H₂ dissolved in the oxide, which could move that first error by 0.1 eV (6%) either way. Those are all in Si, SiGe, SiC or SiO₂, and no other material's, passivant's or step's energy was checked. r²SCAN's anharmonic X–H stretches were on average 2.6% from 12 measured ones, some of them on free surfaces. That failed our check, as it did no better between like cases than predicting no change. Against 10 measured levels of dangling bonds at Si and SiC under SiO₂, HSE06 was 0.58 eV off on average (28% of the gap). That failed our check, as it did no better between like cases than predicting no change. On Si its +1/0 levels were on average 0.31 eV too low (28%), and its 0/−1 levels 0.13 eV too high (12%). On SiC those of a C adatom over a second-layer C, which may not be the measured centre, were 2.01 eV too high (62%). Against 46 measured levels of main-group defects in bulk crystals, placed in the middle of such stacks' channels, HSE06 gave a value for 43, and was 0.13 eV off on average (7% of the gap). That missed our marks, but beat predicting no change between like cases. Against 24 measured levels of transition metals placed likewise, HSE06 was 0.18 eV off on average (13% of the gap). That passed our check. Against 9 measured levels in insulators, which are less surely assigned, HSE06 gave a value for 7, and was 0.54 eV off on average (8% of the insulator's calculated gap), mostly too low. That missed our marks, but beat predicting no change between like cases. Against 36 measured valence offsets at insulators, HSE06 was 0.73 eV off on average (36% of their size), mostly too low. That missed our marks, but beat predicting no change between like cases. HSE06's isotropic hyperfine couplings were a median of 22% from 9 measured ones. That missed our marks, but beat predicting no change between like cases. A 4×4 k-mesh moved r²SCAN's formation energies of seven defects by up to 0.03 eV (about 1%) in a stack on Si that is 12 Å wide, and a Si vacancy's by 0.18 eV (about 5%) in one of 11 Å. The search for forms had one round unless the method says two, and it can miss a lower one, above all in a glass. After one round, a harder search put some charge over 0.1 eV lower in r²SCAN in 18 of 70 random defects, by 0.55 eV on average (19% of those formation energies) and up to 1.3. After two, a third round did so in 8 of 50 others, by 0.47 eV on average (23% of those formation energies) and up to 1.0. A state with fewer than two unpaired electrons had our DFT code's light search for lower electronic states, and its standard one lowered none of 180 such states. In 139 defects, VASP's r²SCAN levels on the same structures differed by 0.02 eV on average (0.8% of the first layer's HSE06 gap). In 73 cases drawn at random, a wider search from another seed found a passivated form over 0.1 eV lower in r²SCAN for 21, by up to 3.44 eV (74% of its binding energy). In 69 cases, VASP's r²SCAN binding energy on the same structures differed by 0.03 eV on average (0.5%).", "notes": ["The stack was built round an H atom at this site, so a larger passivant may have less room than one that was there as the insulator grew.", "In each charge the search preferred forms in which the passivant stays as a cap on that atom. One with other bonds can be lower.", "Bare: In r²SCAN the search found a lower electronic state for charge −1, whose energy is given without a relaxation of its own.", "Bare: In charge 0 the atoms ended in different forms in HSE06 and r²SCAN, so part of their difference is one of structure.", "Bare: The defect may have further levels in its own layer's wider gap, since a charge whose orbital lies in the bands of Si₀.₇₅Ge₀.₂₅ can't be kept on it here.", "Bare: At a level outside the gap of Si₀.₇₅Ge₀.₂₅, one of the two charges would in time give its carrier to those bands. It stays at the defect here, since this thin cell's gap is wider or its own atoms hold it.", "With the passivant: No other charge was run, as no form had an orbital at the defect that could take one in that range. This cell can't show a shallow level.", "With the passivant: The defect may have further levels in its own layer's wider gap, since a charge whose orbital lies in the bands of Si₀.₇₅Ge₀.₂₅ can't be kept on it here.", "With the passivant: In charge 0 it lies 4.6 Å into the amorphous SiO₂ from interface 2, strained Si₀.₇₅Ge₀.₂₅(001) under SiO₂."], "conventions": "Edges, levels and orbitals count from each functional's own valence edge of Si₀.₇₅Ge₀.₂₅, where that layer comes nearest to the bare defect. A built-in field makes that edge vary with depth, which moves any energy that changes the charge. A binding energy is what it takes to remove the passivant, and a reaction energy is negative where passivation gives energy off. A solid element has its r²SCAN structure, a dense k-mesh, and no spin unless it's Cr, Mn, Fe, Co or Ni. An energy at an edge or at mid-gap has the Fermi level there in Si₀.₇₅Ge₀.₂₅, and each defect in its lowest held charge. Atoms keep their numbers in the clean stack, added ones follow those, and z runs across the layers. Each near atom is at its periodic image nearest the defect, so a bond may cross the cell's edge. An IAO charge is an atom's charge in our DFT code's intrinsic atomic orbitals.", "band_edges_eV": {"HSE06": {"Si₀.₇₅Ge₀.₂₅": {"valence": 0.0, "conduction": 0.91}, "amorphous SiO₂": {"valence": -4.18, "conduction": 3.29}}, "HISS": {"Si₀.₇₅Ge₀.₂₅": {"valence": 0.0, "conduction": 1.17}, "amorphous SiO₂": {"valence": -4.69, "conduction": 3.85}}, "TASK": {"Si₀.₇₅Ge₀.₂₅": {"valence": 0.0, "conduction": 0.84}, "amorphous SiO₂": {"valence": -3.93, "conduction": 4.56}}, "r²SCAN": {"Si₀.₇₅Ge₀.₂₅": {"valence": 0.0, "conduction": 0.57}, "amorphous SiO₂": {"valence": -3.56, "conduction": 2.8}}, "G₀W₀ from HSE06, in the bulk crystal, on HSE06's scale, with no like correction to the defect's levels": {"known_error": "G₀W₀'s edges aren't shown to be better than the hybrids'. It has no vertex terms or vibrations, its gap of Si is 1.41 eV, or 26% over the 1.12 measured at room temperature, and a start from r²SCAN made seven crystals' gaps 6 to 15% narrower.", "Si₀.₇₅Ge₀.₂₅": {"valence": -0.55, "conduction": 0.63}}}, "binding_energy_eV": {"against a free SH radical": {"with both in charge 0": {"HSE06": 3.99, "HISS": 4.01, "r²SCAN": 4.07}, "at the valence edge": {"HSE06": 3.99, "HISS": 4.0, "r²SCAN": 4.07}, "at mid-gap": {"HSE06": 3.99, "HISS": 4.01, "r²SCAN": 4.07}, "at the conduction edge": {"HSE06": 3.99, "HISS": 4.01, "r²SCAN": 4.07}}}, "reaction_energy_at_mid-gap_eV": {"exchanging atoms with orthorhombic S₈ and H₂ molecules": {"HSE06": -2.64, "HISS": -2.77, "r²SCAN": -2.63}, "from H₂S, giving off 1/2 H₂": {"HSE06": -2.22, "HISS": -2.28, "r²SCAN": -2.34}}, "effect on the gap of Si₀.₇₅Ge₀.₂₅": {"bare, it is neutral across the gap; with the passivant, it is neutral across the gap": ["HSE06", "r²SCAN"], "bare, it has a deep level in the gap; with the passivant, it is neutral across the gap": ["HISS"]}, "lowest_held_charges_as_the_Fermi_level_rises_through_that_gap": {"bare": {"HSE06": ["0"], "HISS": ["+1", "0"], "TASK": ["0"], "r²SCAN": ["0"]}, "passivated": {"HSE06": ["0"], "HISS": ["0"], "r²SCAN": ["0"]}}, "charge_transition_levels_eV": {"bare": {"+1/0": {"HSE06": -0.17, "HISS": 0.01, "TASK": -0.55, "r²SCAN": -0.5}}, "passivated": "No deep level was found."}, "agreement_of_the_functionals": {"spread_of_the_binding_energy_at_mid-gap": "0.08 eV, or 2% of HSE06's binding energy", "all_give_the_reaction_with_the_elements_one_sign": true, "all_give_one_effect_on_the_gap": false}, "bare_at_mid-gap_in_HSE06": [{"charge": "0", "net_spin_moment_mu_B": 1, "atoms": [{"atom": "Si112", "bonds_angstrom": {"O195": 1.62, "O199": 1.626, "O151": 1.645}, "bond_angles_degrees": [105.6, 109.5, 112.3], "iao_charge": 1.4, "iao_charge_in_the_clean_stack": 1.59}], "largest_move_of_a_host_atom_angstrom": {"within 5 Å": 0.03, "beyond": 0.02}, "hirshfeld_spins": {"Si112": 0.7}, "hyperfine_couplings_MHz": [{"atom": "Si112", "isotope": "Si-29", "isotropic": -1169.2, "principal_values": [-1281.8, -1113.0, -1112.7]}, {"atom": "O199", "isotope": "O-17", "isotropic": -85.6, "principal_values": [-107.8, -75.2, -73.7]}, {"atom": "O195", "isotope": "O-17", "isotropic": -77.5, "principal_values": [-96.7, -68.5, -67.4]}, {"atom": "O151", "isotope": "O-17", "isotropic": -61.4, "principal_values": [-86.2, -49.5, -48.4]}], "localised_orbitals": [{"eV": -1.12, "spin": "up", "filling": 1.0, "share_on_the_near_atoms": 0.53, "largest_shares": {"Si112": 0.35, "O151": 0.06}}, {"eV": -1.08, "spin": "up", "filling": 1.0, "share_on_the_near_atoms": 0.4, "largest_shares": {"Si112": 0.26, "O151": 0.04, "O199": 0.04}}], "included_correction_for_periodic_images_eV": 0.0}], "passivated_in_HSE06": [{"charge": "0", "net_spin_moment_mu_B": 0, "atoms": [{"atom": "S209", "bonds_angstrom": {"H210": 1.344, "Si112": 2.115}, "bond_angles_degrees": [94.1], "iao_charge": -0.34}, {"atom": "H210", "bonds_angstrom": {"S209": 1.344}, "iao_charge": 0.14}, {"atom": "Si112", "bonds_angstrom": {"O195": 1.616, "O199": 1.619, "O151": 1.632, "S209": 2.115}, "bond_angles_degrees": [107.1, 107.8, 107.8, 109.3, 111.6, 113.2], "iao_charge": 1.61, "iao_charge_in_the_clean_stack": 1.59}], "new_bonds_angstrom": {"Si112–S209": 2.11, "S209–H210": 1.34}, "largest_move_of_a_host_atom_angstrom": {"within 5 Å": 0.3, "beyond": 0.17}, "localised_orbitals": [{"eV": -2.29, "spin": "both", "filling": 1.0, "share_on_the_near_atoms": 0.35, "largest_shares": {"S209": 0.27}}, {"eV": -2.28, "spin": "both", "filling": 1.0, "share_on_the_near_atoms": 0.6, "largest_shares": {"S209": 0.46}}], "included_correction_for_periodic_images_eV": 0.0, "near_atoms_angstrom": {"S209": [0.71, 0.34, -0.2], "H210": [-0.43, 0.81, -0.74], "Si112": [-0.27, -1.15, 0.94], "O195": [-1.19, -2.06, -0.04], "O199": [-1.24, -0.54, 2.09], "O151": [0.88, -2.11, 1.58], "O145": [-1.57, -1.42, -2.59], "Si121": [-1.75, -2.55, -1.46], "O162": [-1.59, 3.07, 0.79], "O143": [3.13, -1.73, 0.35], "O178": [0.76, 3.02, 2.02], "Si130": [2.2, -2.88, 1.02], "Si129": [-2.18, 0.24, 3.15], "H115": [-0.36, 3.59, -1.56], "O114": [-0.78, 3.13, -2.29], "Si142": [-0.31, 3.94, 1.25], "Si136": [-3.08, 2.6, 1.26], "O202": [3.02, 1.8, 2.38], "O150": [-3.89, 1.81, 0.11], "O164": [1.73, -3.98, -0.07], "O148": [0.41, 4.55, -0.06]}}], "hydrogen's_vibrations_in_r²SCAN": {"charge": "0", "stretches_with_only_that_bond's_atoms_moving_per_cm": [{"bond": "S209–H210", "length_angstrom": 1.346, "with_H": {"harmonic": 2663, "anharmonic_fundamental": 2571}, "with_D": {"harmonic": 1912, "anharmonic_fundamental": 1865}}]}, "higher_forms_with_the_passivant": {"charge 0": {"r²SCAN": [{"eV_higher": 0.04, "net_spin_moment_mu_B": 0, "new_bonds_angstrom": {"Si112–S209": 2.12, "S209–H210": 1.35}}]}}, "run_times": ["r²SCAN relaxation in our DFT code, 8 runs (207 to 208 atoms): 37 to 282 s each on 16 vCPUs (AMD EPYC).", "search of the defect's forms with the learned potential PET-MAD, 3 runs (207 to 209 atoms): 266 to 314 s each on 16 vCPUs (AMD EPYC, Intel Xeon).", "r²SCAN single point with a search for lower states in our DFT code, 4 runs (207 to 208 atoms): 97 to 563 s each on 16 vCPUs (AMD EPYC).", "r²SCAN rough single points on the proposed forms in our DFT code, 6 runs (207 to 209 atoms): 17 to 127 s each on 16 vCPUs (AMD EPYC, AMD EPYC 9755).", "HSE06 relaxation in our DFT code, 4 runs (207 to 208 atoms): 168 to 451 s each on 16 vCPUs (AMD EPYC).", "HSE06 single point with a search for lower states in our DFT code, 2 runs (208 to 209 atoms): 30 to 34 s each on one H100.", "HSE06 relaxation in our DFT code (207 atoms): 29 s on one H200.", "HSE06 single point with a search for lower states in our DFT code, 3 runs (207 atoms): 29 to 36 s each on one H200.", "HISS single point with a search for lower states in our DFT code, 4 runs (207 to 208 atoms): 42 to 62 s each on one H200.", "TASK single point with a search for lower states in our DFT code, 4 runs (207 to 208 atoms): 91 to 146 s each on 16 vCPUs (AMD EPYC).", "r²SCAN relaxation in our DFT code, 6 runs (209 atoms): 11 to 15 s each on one H100.", "relaxations with a learned potential, and not DFT, 2 runs (209 atoms): 3 to 14 s each on one shared H100.", "r²SCAN single point with a search for lower states in our DFT code (209 atoms): 11 s on one H100.", "HSE06 relaxation in our DFT code (209 atoms): 16 s on one H100.", "HISS single point with a search for lower states in our DFT code (209 atoms): 50 s on one H100.", "r²SCAN displacements of hydrogen in our DFT code (209 atoms): 266 s on 16 vCPUs (AMD EPYC 9755)."]}